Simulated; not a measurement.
{"formula": "CaNiCoGe2", "space_group": "I4/mmm", "property": "random alloy", "of": {"alloy": "Ca(Ni1-xCox)2Ge2", "x": 0.5}, "method": {"name": "r²SCAN on a special quasirandom cell of 50 atoms, at 0 K and without the entropy of mixing", "program": "The DFT code, and icet 4.0 for the arrangement", "known_error": "We have no test on such alloys, and in our tests on eight alloys of two metals, the mixing energy missed the measured or fitted one by 17 meV per atom on average, and by 48 in Cu–Au."}, "notes": ["In our tests on metals, r²SCAN made strong magnets' moments 14% too large on average, and gave moments to many that have no magnetic order, which can also shift a mixing energy.", "The distances are means over each shared site's 4 nearest atoms.", "r²SCAN puts the magnetic metals Cr, Fe and Co too low in energy beside many of their compounds, so one that has been made can seem unstable, most of all where that element is among its competing phases. In our tests, the formation energies of CoSb, Co₂P, Zr₂Co, HfCo₂, FeGe, FeSi and Cr₃Si lay about 0.1 to 0.2 eV per atom above measured ones, but those of Pt's alloys with Cr or Fe (CrPt₃, FePt, FePt₃ and Fe₃Pt) lay about as far below."], "values": {"mixing_energy_meV_per_atom": 5.2, "interaction_parameter_eV_per_shared_site": 0.052, "formation_energy_eV_per_atom": -0.473, "net_spin_moment_μB_per_atom": null, "mean_sizes_of_spin_moments_in_atomic_spheres_μB": {"Co": 0.99, "Ni": 0.11}, "density_g_per_cm3": 6.18, "volume_Å3_per_atom": 16.28, "volume_above_vegards_law_percent": 0.6, "mean_nearest_neighbour_distances_Å": {"Ni–Ge": 2.35, "Co–Ge": 2.33}}, "structure": {"cell": {"a": 4.007, "c": 10.139}, "sites": [["Ca", "2a", 0, 0, 0], [{"Ni": 0.5, "Co": 0.5}, "4d", 0, 0.5, 0.25], ["Ge", "4e", 0, 0, 0.369]], "relaxed_in": "r²SCAN", "starting_structure": "one between the relaxed CaNi2Ge2 and CaCo2Ge2, both begun in the structure of CaNi2Ge2, which is a calculated one from the Materials Project"}, "ground_state": {"method": "r²SCAN", "program": "dft", "energy_above_hull_meV_per_atom": 8}, "notes_on_the_results": {"notes": ["The mixing energy takes the end members on the cell's own k-points, and would be 5.3 meV per atom with them on their usual meshes. In our tests on small cells of metals, the k-points left errors of up to 4 meV per atom in the mixing energy.", "The cell's spins were started in the antiferromagnetic order that was found for CaCo2Ge2. No other start was tried, so a lower state may exist, and a real alloy's spins may be disordered. The mixing energy is taken from each end member's own lowest state, which for CaNi2Ge2 has no moments.", "The structure is the supercell's average, in CaNi2Ge2's symmetry, and the atoms lie up to 0.03 Å from its sites. A learned potential took the relaxation's first steps, and DFT finished it.", "The formation energy is relative to fcc Ca, ferromagnetic fcc Co (lower in r²SCAN than its usual form), ferromagnetic fcc Ni and diamond Ge.", "The cell's net moment of 0.01 μB per atom doesn't count as a value, since it may depend on this one arrangement, and on how its spins were started."]}, "run_times": {"this_property": ["r²SCAN single point, 12 runs: from 5 s (5 atoms, 400 k-points, light settings) to 21 s (5 atoms, 400 k-points, spin-polarised, light settings) on 4 vCPUs, summing to 1.9 min.", "r²SCAN relaxation, 3 runs (5 atoms, 5 steps): from 11 s to 47 s (both of those: 512 k-points, spin-polarised) on 4 vCPUs, summing to 70 s.", "r²SCAN single point with band energies (5 atoms, 512 k-points, bands at 284 k-points): 12 s on 4 vCPUs (AMD EPYC 9R45).", "The learned potential PET-OMat, first guess at the structure, which DFT may not use (5 atoms): 6 s on 4 vCPUs (AMD EPYC).", "r²SCAN single point, 13 runs: from 5 s (5 atoms, 392 k-points, light settings) to 21 s (10 atoms, 200 k-points, spin-polarised, light settings) on 4 vCPUs (AMD EPYC), summing to 2.6 min.", "r²SCAN single point, 6 runs: from 11 s (10 atoms, 288 k-points, spin-polarised, light settings) to 8.4 min (50 atoms, 120 k-points, spin-polarised) on 16 vCPUs (AMD EPYC), summing to 10 min.", "r²SCAN relaxation, 3 runs (5 atoms, 5 steps): from 10 s (512 k-points) to 18 s (1,125 k-points) on 4 vCPUs (AMD EPYC), summing to 41 s.", "r²SCAN relaxation, 2 runs (spin-polarised): 20 s (10 atoms, 600 k-points, 6 steps) and 9.3 min (50 atoms, 60 k-points, 5 steps) on 16 vCPUs (AMD EPYC).", "r²SCAN single point with band energies (10 atoms, 600 k-points, bands at 149 k-points, spin-polarised): 21 s on 16 vCPUs (AMD EPYC).", "The learned potential PET-OMat, relaxations of the shaken end members, with the choice of their supercell (50 atoms): 23 s on 4 vCPUs (AMD EPYC).", "icet and the learned potential PET-OMat, search for a special quasirandom structure, and its relaxation to start DFT from (50 atoms): 25 s on 4 vCPUs (AMD EPYC).", "Together these used 5.9 vCPU-hours.", "Its runs, timed or not, include those on its pure end members."]}}